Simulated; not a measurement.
{"formula": "ZrCo2SiB", "space_group": "I4mm", "property": "orbital make-up of the electronic states", "method": {"name": "r²SCAN, with Löwdin's projections of the states", "program": "our DFT code", "known_error": "In our tests on 61 crystals, our DFT code and VASP agreed within 0.05 eV on a centre and 1 point on a share nine times in ten, but another choice of orbitals often changes a share by 10 to 60% of itself, and typically moves a centre by 0.1 eV, or by 0.3 for an early metal's d and 0.7 for a metal's p."}, "notes": ["Our DFT code projects the states on free atoms' orbitals, made orthogonal by Löwdin's method, and our own script averages over energy, so counts and shares are approximate.", "A shell's centre is the mean energy of the middle 80% of its filled states, over all its element's atoms, and its marks are the means around their 10% and 90% points. Its count includes its share of the bonds, so a formally empty shell has one too.", "Energies are from the Fermi level, and states are counted down to −12 eV, or −17 for Zr 4d, Si 3p and B 2p. A shell may have gaps between its marks, so its centre is a mean and needn't be a level. Weight in a distant band can pull a mark far out, and the centre too.", "Densities of states are of both spins, and are converged to about 5%, except beside narrow peaks and in dips. Those at the Fermi level are averaged over about 0.1 eV, so beside a steep edge they take in its tail.", "The rest of the states lies in shells that aren't named, such as most elements' outer s, or in no orbital, as between the atoms. Most metals' empty p shells aren't projected on, so their neighbours' counts and shares take in part of that weight.", "The remaining notes are on the crystal's structure and ground state.", "r²SCAN puts the magnetic metals Cr, Fe and Co too low in energy beside many of their compounds, so one that has been made can seem unstable, most of all where that element is among its competing phases."], "structure": {"cell": {"a": 3.603, "c": 9.01}, "sites": [["Zr", "2a", 0, 0, 0], ["Co", "4b", 0, 0.5, 0.2314], ["Si", "2a", 0, 0, 0.3759], ["B", "2a", 0, 0, 0.6174]], "relaxed_in": "r²SCAN", "starting_structure": "a calculated one from the Open Quantum Materials Database"}, "values": {"filled_shells": {"Zr 4d": {"electrons_per_atom": 3.1, "centre_eV": -3.06, "lower_mark_eV": -7.6, "upper_mark_eV": -0.6}, "Co 3d": {"electrons_per_atom": 7.9, "centre_eV": -2.23, "lower_mark_eV": -4.4, "upper_mark_eV": -0.8}, "Si 3p": {"electrons_per_atom": 2.9, "centre_eV": -4.2, "lower_mark_eV": -7.3, "upper_mark_eV": -1.5}, "B 2p": {"electrons_per_atom": 2.7, "centre_eV": -3.86, "lower_mark_eV": -6.7, "upper_mark_eV": -1.7}}, "states_at_the_fermi_level_per_eV_per_atom": 0.49, "mean_states_per_eV_per_atom_in_ranges_from_the_fermi_level": {"−1.5 to 0 eV": 0.89, "−0.3 to 0 eV": 0.47, "0 to 0.3 eV": 0.4, "0 to 1.5 eV": 0.55}, "shares_at_the_fermi_level_percent": {"Co 3d": 53, "Zr 4d": 28, "Si 3p": 8, "B 2p": 4, "the rest": 6}, "states_at_the_fermi_level_per_eV_per_atom_of_its_element": {"Zr 4d": 0.7, "Co 3d": 0.65, "Si 3p": 0.2, "B 2p": 0.1}}, "ground_state": {"method": "r²SCAN", "program": "our DFT code", "energy_above_hull_meV_per_atom": 47, "magnetic_order": "none"}, "notes_on_the_results": {"notes": ["Within 1.5 eV of the Fermi level the density of states, per eV and atom and averaged over about 0.1 eV, is highest (1.49) at −1.45 eV. It stays above half of that from −2.53 to −0.68 eV, which reaches beyond those 1.5 eV. Within 1.5 eV of the Fermi level it is lowest (0.33) at the upper end of that range."]}, "run_times": {"this_property": ["Our DFT code, r²SCAN single point with density of states (5 atoms, 11×11×11 k-mesh, 20×20×20 k-mesh for the density of states): 48 s on 4 vCPUs (AMD EPYC)."]}}